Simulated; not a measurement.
{"formula": "MgCdO2", "space_group": "Cm", "property": "Bader charges", "method": {"name": "r²SCAN, with Bader's analysis of the density", "program": "our DFT code", "known_error": "In our tests on over 100 crystals, our DFT code's and VASP's mean charges of an element differed by 0.01 e in the median, and by about 0.3 e at most, in perchlorates, where our DFT code's match a calculation with all the electrons."}, "notes": ["Sites are numbered by element in the order of the structure's list, and are given only where an element's atoms differ by 0.05 e or more.", "A Bader charge is not an oxidation state: in a salt it's usually smaller, and in an alloy it also counts how the atoms share the space.", "Our own script averages the atoms' charges, and gives any maximum of the density on a bond between two like atoms of a non-metal or metalloid to those atoms.", "The remaining notes are on the crystal's structure and ground state.", "The gap of an oxide of Zn, Cd, In or tetravalent Sn in r²SCAN is often half the real one."], "caution": "The crystal's structure or ground state is in some doubt; see the notes after the results.", "values": {"mean_charges_e": {"Mg": 1.73, "Cd": 1.17, "O": -1.45}, "charges_of_unlike_sites_e": {"O1": -1.45, "O2": -1.33, "O3": -1.45, "O4": -1.57}, "mean_basin_volumes_Å3": {"Mg": 5.1, "Cd": 17.2, "O": 16.5}}, "structure": {"cell": {"a": 11.229, "b": 3.363, "c": 5.952, "beta": 99.67}, "sites": [["Mg", "2a", 0, 0, 0], ["Mg", "2a", 0.2581, 0, 0.7583], ["Cd", "2a", 0.5074, 0, 0.5137], ["Cd", "2a", 0.7488, 0, 0.2342], ["O", "2a", 0.0811, 0, 0.7308], ["O", "2a", 0.3088, 0, 0.4593], ["O", "2a", 0.549, 0, 0.1668], ["O", "2a", 0.8222, 0, 0.9148]], "relaxed_in": "r²SCAN", "starting_structure": "a calculated one from the Alexandria database"}, "ground_state": {"method": "r²SCAN", "program": "our DFT code", "energy_above_hull_meV_per_atom": 121, "magnetic_order": "none"}, "notes_on_the_results": {"notes": ["The remaining notes are on the crystal's structure and ground state.", "Another structure of this formula, one from OQMD in space group R-3m, lies 62 meV per atom below the crystal."]}, "run_times": {"this_property": ["Our DFT code, r²SCAN single point with Bader charges (8 atoms, 384 k-points): 24 s on 4 vCPUs (AMD EPYC)."]}}